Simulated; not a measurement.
{"formula": "Ca2NiRhSb2", "space_group": "Ibam", "property": "orbital make-up of the electronic states", "method": {"name": "r²SCAN, with Löwdin's projections of the states", "program": "our DFT code", "known_error": "In our tests on 61 crystals, our DFT code and VASP agreed within 0.05 eV on a centre and 1 point on a share nine times in ten, but another choice of orbitals often changes a share by 10 to 60% of itself, and typically moves a centre by 0.1 eV, or by 0.3 for an early metal's d and 0.7 for a metal's p."}, "notes": ["Our DFT code projects the states on free atoms' orbitals, made orthogonal by Löwdin's method, and our own script averages over energy, so counts and shares are approximate.", "A shell's centre is the mean energy of the middle 80% of its filled states, over all its element's atoms, and its marks are the means around their 10% and 90% points. Its count includes its share of the bonds, so a formally empty shell has one too.", "Energies are from the Fermi level, and states are counted down to −12 eV, or −17 for Sb 5s and Sb 5p. A shell may have gaps between its marks, so its centre is a mean and needn't be a level. Weight in a distant band can pull a mark far out, and the centre too.", "Densities of states are of both spins, and are converged to about 5%, except beside narrow peaks and in dips. Those at the Fermi level are averaged over about 0.1 eV, so beside a steep edge they take in its tail.", "The rest of the states lies in shells that aren't named, such as most elements' outer s, or in no orbital, as between the atoms. Most metals' empty p shells aren't projected on, so their neighbours' counts and shares take in part of that weight.", "The empty d shell of Ca is projected on for the shares, and not for the counts.", "The d shell of Ca is wide enough to take in part of the neighbours' states, so its weight at the Fermi level can be too high.", "These states are calculated without spin–orbit coupling, which would split Sb 5p."], "caution": "The crystal's structure or ground state is in some doubt; see the notes after the results.", "values": {"filled_shells": {"Ni 3d": {"electrons_per_atom": 9.0, "centre_eV": -1.86, "lower_mark_eV": -3.3, "upper_mark_eV": -0.7}, "Rh 4d": {"electrons_per_atom": 8.6, "centre_eV": -2.46, "lower_mark_eV": -4.2, "upper_mark_eV": -0.9}, "Sb 5s": {"electrons_per_atom": 1.7, "centre_eV": -9.98, "lower_mark_eV": -10.6, "upper_mark_eV": -6.8}, "Sb 5p": {"electrons_per_atom": 4.2, "centre_eV": -3.23, "lower_mark_eV": -4.9, "upper_mark_eV": -0.6}}, "states_at_the_fermi_level_per_eV_per_atom": 0.56, "mean_states_per_eV_per_atom_in_ranges_from_the_fermi_level": {"−1.5 to 0 eV": 0.77, "−0.3 to 0 eV": 0.79, "0 to 0.3 eV": 0.58, "0 to 1.5 eV": 0.39}, "shares_at_the_fermi_level_percent": {"Sb 5p": 28, "Rh 4d": 23, "Ni 3d": 22, "Ca 3d": 18, "Sb 5s": 1, "the rest": 8}, "states_at_the_fermi_level_per_eV_per_atom_of_its_element": {"Ca 3d": 0.31, "Ni 3d": 0.73, "Rh 4d": 0.77, "Sb 5s": 0.021, "Sb 5p": 0.48}}, "structure": {"cell": {"a": 6.185, "b": 13.973, "c": 6.235}, "sites": [["Ca", "8j", 0.2401, 0.346, 0], ["Ni", "4a", 0, 0, 0.25], ["Rh", "4b", 0.5, 0, 0.25], ["Sb", "8j", 0.2353, 0.1059, 0]], "relaxed_in": "r²SCAN", "starting_structure": "a calculated one from the Alexandria database"}, "ground_state": {"method": "r²SCAN", "program": "our DFT code", "energy_above_hull_meV_per_atom": 75, "magnetic_order": "antiferromagnetic", "kind_of_order_is_decided_in_this_method": false}, "notes_on_the_results": {"notes": ["Within 1.5 eV of the Fermi level the density of states, per eV and atom and averaged over about 0.1 eV, is highest (1.48) at the lower end of that range. Within 1.5 eV of the Fermi level it is lowest (0.18) at +1.05 eV.", "The remaining notes are on the crystal's structure and ground state.", "The magnetic order is undecided, since the lowest states are too close to rank with confidence. DFT often gives a metal weak moments that the real one lacks, so this one's may not be real."]}, "run_times": {"this_property": ["Our DFT code, r²SCAN single point with density of states, 2 runs (24 atoms, 108 k-points, 605-point k-mesh for the density of states, spin-polarised): 74 s to 2.0 min each on 16 vCPUs (AMD EPYC).", "Of these, the runs added for the analysis of the shells (methods run: r²SCAN) used 20 vCPU-minutes.", "Of these, the runs added for the analysis of the Fermi level (methods run: r²SCAN) used 33 vCPU-minutes.", "A calculation may also rest on runs that weren't added for it."]}}